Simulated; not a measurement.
{"formula": "Sr3Mn2WO9", "space_group": "P-3m1", "property": "band gap", "method": {"name": "HSE06, without phonons or spin–orbit coupling", "program": "dft"}, "notes": ["HSE06 exaggerates a metal's splitting of the spins, and can make a half-metal of one that really has no such gap, or no moments.", "The calculation keeps the crystal's symmetry, so it could miss a gap that needs orbitals or charges to order, or atoms to pair.", "The remaining notes are on the crystal's structure and ground state.", "r²SCAN+U can choose the wrong magnetic order, or give one to a crystal that really has none."], "caution": "Some of these results are doubtful; see the notes after them.", "structure": {"cell": {"a": 5.564, "c": 6.858}, "sites": [["Sr", "1a", 0, 0, 0], ["Sr", "2d", "1/3", "2/3", 0.3132], ["Mn", "2d", "1/3", "2/3", 0.8415], ["W", "1b", 0, 0, 0.5], ["O", "3e", 0.5, 0, 0], ["O", "6i", 0.162, 0.838, 0.6608]], "relaxed_in": "r²SCAN+U (U = 1.7 eV on Mn and 3 eV on W)", "starting_structure": "a calculated one from the Alexandria database"}, "values": {"band_gap_eV": 0.0, "gap_of_one_spin_eV": 3.71, "sizes_of_the_largest_moments_within_atomic_spheres_μB": {"Mn": 3.49}}, "ground_state": {"method": "r²SCAN+U", "program": "dft", "energy_above_hull_meV_per_atom": 0, "band_gap_eV": 0.0, "band_gap_with_spin_orbit_eV": 0.0, "magnetic_order": "ferromagnetic", "kind_of_order_is_decided_in_this_method": false}, "notes_on_the_results": {"notes": ["The valence and conduction bands overlap, by at least 0.37 eV.", "It is a half-metal in HSE06: the minority spin has a gap of 3.71 eV, with the Fermi level about 2.4 eV above the gap's lower edge.", "In r²SCAN+U it is a half-metal too.", "The remaining notes are on the crystal's structure and ground state.", "The Mn ions lie on a symmetry axis and, by a rough count from the net moment, may have their d level partly filled, and no run started from a Jahn–Teller distortion that alternates from ion to ion. So r²SCAN+U could have missed a gap that needs such a distortion, or an order of the orbitals or charges.", "The crystal comes out as a metal with its U, which suits insulators: a U favours moments, and an order of charges or orbitals that would open a gap can be missed."], "on_the_method": {"known_error": "In our tests HSE06 and r²SCAN disagreed on which magnets are half-metals, as on Co₂MnSi and Co₂FeSi, and we have no test of one spin's gap against measurement."}}, "run_times": {"this_property": ["HSE06 single point with band energies, 2 runs (15 atoms, 100 k-points, bands at 8 k-points, spin-polarised): 5.3 to 5.6 min each on 16 vCPUs (AMD EPYC).", "PBEsol+U single point, 6 runs (15 atoms, 18 k-points, spin-polarised): 6 to 21 s each on 4 vCPUs, summing to 95 s.", "PBEsol+U search for the lowest filling of the orbitals (15 atoms, 18 k-points, spin-polarised, light settings): 34 s on 4 vCPUs (Intel Xeon).", "Together these used 3.1 vCPU-hours."]}}